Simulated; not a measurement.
{"formula": "Sc4Ru3Sn", "space_group": "R-3m", "property": "Mössbauer parameters", "of": {"nucleus": "119Sn"}, "method": {"name": "r²SCAN", "program": "dft", "known_error": "In our tests its isomer shifts missed 27 measured ones by 0.12 mm/s on average, and its splittings were typically a quarter off, and too large for tin(II)."}, "notes": ["The parameters are for atoms at rest. Velocities are for the γ ray of 23.87 keV. The splitting has the sign of eQVzz, for the excited level's tabulated quadrupole moment Q of −132 mb (Stone, IAEA, INDC(NDS)-0833, 2021).", "The isomer shift is against CaSnO₃ or SnO₂, from the density at the nucleus by a straight line that is fitted to the measured shifts of 27 sites. How well it ranks similar crystals hasn't been tested.", "Spin–orbit coupling is left out, which can move the gradients at and beside Sn. In our tests it moved some heavy elements' by next to nothing, and Bi's in Bi₂Se₃ by over half."], "structure": {"cell": {"a": 4.617, "c": 22.905}, "sites": [["Sc", "6c", 0, 0, 0.1161], ["Sc", "6c", 0, 0, 0.3694], ["Ru", "3a", 0, 0, 0], ["Ru", "6c", 0, 0, 0.2489], ["Sn", "3b", 0, 0, 0.5]], "relaxed_in": "r²SCAN", "starting_structure": "a calculated one from the Alexandria database"}, "values": {"sites": {"Sn": {"isomer_shift_mm_per_s": 1.69, "quadrupole_splitting_mm_per_s": 0.07, "Vzz_1e21_V_per_m2": -0.86, "asymmetry": 0, "Vzz_axis": "along c (towards a neighbouring Sc)"}}}, "ground_state": {"method": "r²SCAN", "program": "dft", "energy_above_hull_meV_per_atom": 7, "magnetic_order": "none"}, "notes_on_the_results": {"notes": ["By Löwdin's projections, Sn's valence shell holds 1.36 s and 3.32 p electrons, of which the p orbital along the axis of Vzz holds 1.11 electrons, and the two across it 1.11 each on average. These counts move charge from anions to cations, so they compare only between sites with like neighbours, and to about 0.03 electron. In our tests an imbalance of under 0.2 electron followed the gradient poorly. In a few test crystals an s electron was worth about +3.6 mm/s of shift, and a p electron −0.4."]}, "run_times": {"this_property": ["r²SCAN single point with electric field gradients (8 atoms, 2,916 k-points): 15 s on 16 vCPUs (AMD EPYC).", "r²SCAN single point with electric field gradients (8 atoms, 1,372 k-points): 20 s on 4 vCPUs (AMD EPYC).", "r²SCAN single point (8 atoms, 784 k-points): 21 s on 4 vCPUs (AMD EPYC).", "Together these used 6.7 vCPU-minutes."]}}